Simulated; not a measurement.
{"formula": "Mn2GaN", "space_group": "C2/m", "property": "plasma frequency and Fermi velocity", "method": {"name": "r²SCAN", "program": "The DFT code and BoltzTraP2 26.3.1", "known_error": "In our tests on 28 metals, its plasma frequencies missed the measured ones by 13% in the median and were mostly too high, most of all in the magnets Fe and FeSn, at 1.7 and 2.6 times the measured."}, "notes": ["BoltzTraP2 interpolated the bands from 561 irreducible k-points. The sums over the Fermi surface are at 300 K, without spin–orbit coupling. The plasma frequency is Drude's, unscreened. All electrons are taken to have one mean free path λ, which isn't calculated. Correlations that make electrons heavier are left out.", "These are the figures of the magnetic order that is given, and can change much with that order.", "The remaining notes are on the crystal's structure and ground state.", "r²SCAN can give a metal moments that are too large, or that the real one lacks, and can choose the wrong order.", "r²SCAN's large moments on Mn made several metals' volumes over 5% too large in our tests."], "values": {"plasma_frequency_eV": 3.59, "rms_fermi_velocity_1e5_m_per_s": 3.75, "resistivity_times_mean_free_path_1e-16_ohm_m2": 16.1, "lowest_plasma_frequency_eV": 3.0, "highest_plasma_frequency_eV": 3.92, "resistivity_times_mean_free_path_along_best_axis_1e-16_ohm_m2": 12.5, "resistivity_times_mean_free_path_along_worst_axis_1e-16_ohm_m2": 21.8}, "structure": {"cell": {"a": 5.032, "b": 2.9, "c": 6.801, "beta": 104.99}, "sites": [["Mn", "4i", 0.2333, 0, 0.6734], ["Ga", "2a", 0, 0, 0], ["N", "2d", 0, 0.5, 0.5]], "relaxed_in": "r²SCAN", "starting_structure": "a calculated one from the Alexandria database"}, "ground_state": {"method": "r²SCAN", "program": "dft", "energy_above_hull_meV_per_atom": 37, "magnetic_order": "antiferromagnetic"}, "notes_on_the_results": {"notes": ["The plasma frequency is 3.92 eV along b, 3.78 at 6° from the normal to the bc plane and 3.00 at 6° from c, with a root mean square of 3.59. On their own k-mesh, these sums have 0.42 states per eV and atom at the Fermi level.", "The resistivity times λ is 12.5 × 10⁻¹⁶ Ω m² along b, 16.4 normal to the bc plane and 21.8 along c, with a harmonic mean of 16.1.", "The remaining notes are on the crystal's structure and ground state.", "The crystal's structure is within 0.1 Å of space group R-3m.", "The crystal's relaxation began in space group R3m with 4 atoms in the primitive cell, and didn't keep that symmetry."]}, "run_times": {"this_property": ["r²SCAN single point with band energies, 3 runs (8 atoms, 880 k-points, spin-polarised): from 19 s (bands at 216 k-points) to 35 s (bands at 561 k-points) on 16 vCPUs (Intel Xeon), summing to 87 s.", "BoltzTraP2, band interpolation and Boltzmann transport, 2 runs (8 atoms, 8 bands): 5 s (216 irreducible k-points) and 6 s (561 irreducible k-points) on 4 vCPUs (AMD EPYC).", "Together these used 24 vCPU-minutes."]}}